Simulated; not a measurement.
{"formula": "Sr2Zn3GaGe4", "space_group": "P-4m2", "property": "orbital make-up of the electronic states", "method": {"name": "r²SCAN, with Löwdin's projections of the states", "program": "our DFT code", "known_error": "In our tests on 61 crystals, our DFT code and VASP agreed within 0.05 eV on a centre and 1 point on a share nine times in ten, but another choice of orbitals often changes a share by 10 to 60% of itself, and typically moves a centre by 0.1 eV, or by 0.3 for an early metal's d and 0.7 for a metal's p."}, "notes": ["Our DFT code projects the states on free atoms' orbitals, made orthogonal by Löwdin's method, and our own script averages over energy, so counts and shares are approximate.", "A shell's centre is the mean energy of the middle 80% of its filled states, over all its element's atoms, and its marks are the means around their 10% and 90% points. Its count includes its share of the bonds, so a formally empty shell has one too.", "In our tests against measurement (in arXiv:1505.05245 and arXiv:2007.11150), r²SCAN put the d states of Zn and Cd 1.6 to 3.2 eV too high.", "Energies are from the Fermi level, and states are counted down to −17 eV. A shell may have gaps between its marks, so its centre is a mean and needn't be a level. Weight in a distant band can pull a mark far out, and the centre too.", "Densities of states are of both spins, and are converged to about 5%, except beside narrow peaks and in dips. Those at the Fermi level are averaged over about 0.1 eV, so beside a steep edge they take in its tail.", "The rest of the states lies in shells that aren't named, such as most elements' outer s, or in no orbital, as between the atoms. Most metals' empty p shells aren't projected on, so their neighbours' counts and shares take in part of that weight.", "The empty d shell of Sr is projected on for the shares, and not for the counts.", "The d shell of Sr is wide enough to take in part of the neighbours' states, so its weight at the Fermi level can be too high."], "structure": {"cell": {"a": 4.443, "c": 10.444}, "sites": [["Sr", "2g", 0, 0.5, 0.2526], ["Zn", "1a", 0, 0, 0], ["Zn", "2g", 0, 0.5, 0.6289], ["Ga", "1b", 0.5, 0.5, 0], ["Ge", "1c", 0.5, 0.5, 0.5], ["Ge", "1d", 0, 0, 0.5], ["Ge", "2g", 0, 0.5, 0.867]], "relaxed_in": "r²SCAN", "starting_structure": "a calculated one from the Alexandria database"}, "values": {"filled_shells": {"Zn 3d": {"electrons_per_atom": 10.0, "centre_eV": -7.83, "lower_mark_eV": -8.1, "upper_mark_eV": -7.5}, "Ga 4s": {"electrons_per_atom": 1.2, "centre_eV": -6.89, "lower_mark_eV": -10.8, "upper_mark_eV": -1.9}, "Ga 4p": {"electrons_per_atom": 2.2, "centre_eV": -4.66, "lower_mark_eV": -9.8, "upper_mark_eV": -1.5}, "Ge 4s": {"electrons_per_atom": 1.6, "centre_eV": -8.64, "lower_mark_eV": -10.9, "upper_mark_eV": -3.5}, "Ge 4p": {"electrons_per_atom": 3.6, "centre_eV": -3.05, "lower_mark_eV": -7.0, "upper_mark_eV": -0.8}}, "states_at_the_fermi_level_per_eV_per_atom": 0.16, "mean_states_per_eV_per_atom_in_ranges_from_the_fermi_level": {"−1.5 to 0 eV": 0.3, "−0.3 to 0 eV": 0.22, "0 to 0.3 eV": 0.16, "0 to 1.5 eV": 0.3}, "shares_at_the_fermi_level_percent": {"Ge 4p": 57, "Sr 4d": 14, "Ge 4s": 9, "Ga 4p": 5, "Ga 4s": 4, "Zn 3d": 2, "the rest": 10}, "states_at_the_fermi_level_per_eV_per_atom_of_its_element": {"Sr 4d": 0.11, "Zn 3d": 0.009, "Ga 4s": 0.063, "Ga 4p": 0.071, "Ge 4s": 0.034, "Ge 4p": 0.22}}, "ground_state": {"method": "r²SCAN", "program": "our DFT code", "energy_above_hull_meV_per_atom": 19, "magnetic_order": "none"}, "notes_on_the_results": {"notes": ["Within 1.5 eV of the Fermi level the density of states, per eV and atom and averaged over about 0.1 eV, is highest (0.66) at the upper end of that range. Within 1.5 eV of the Fermi level it is lowest (0.15) at +0.05 eV."]}, "run_times": {"this_property": ["Our DFT code, r²SCAN single point with density of states, 2 runs (10 atoms, 256 k-points, 1,575-point k-mesh for the density of states): 32 to 33 s each on 16 vCPUs (AMD EPYC).", "Of these, the runs added for the analysis of the shells (methods run: r²SCAN) used 8.5 vCPU-minutes.", "Of these, the runs added for the analysis of the Fermi level (methods run: r²SCAN) used 8.8 vCPU-minutes.", "A calculation may also rest on runs that weren't added for it."]}}